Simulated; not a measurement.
{"formula": "La2MgRu2", "space_group": "C2/c", "property": "relaxed structure and formation energy", "method": {"name": "r²SCAN", "program": "dft", "known_error": "On alloys and other crystals with few anions or none in our tests, it missed measured formation enthalpies by 0.05 eV per atom and volumes by 1.5% on average. Its competing phases and elements may have used any of our builds. Put on one zero, their energies agreed within 0.13 meV per atom in nine of ten, but about one magnetic run in fifty ended in another state."}, "notes": ["The hull is built from a list of measured and predicted phases of these elements, in the same method. Most of those were relaxed by a learned potential and then loosely by DFT, which in a few left the potential's cell as it was.", "In our tests the cohesive energies of 22 transition metals missed by 0.4 eV per atom on average, and a compound carries its elements' errors in proportion.", "The states at the Fermi level are averaged over about 0.1 eV.", "The formation energy is relative to double hcp La, hcp Mg and hcp Ru.", "Our list of phases has no other structure of this formula, so none was compared."], "values": {"formation_energy_eV_per_atom": -0.214, "energy_above_hull_meV_per_atom": 27, "cohesive_energy_eV_per_atom": 4.65, "band_gap_eV": 0.0, "states_at_fermi_level_per_eV_per_atom": 0.25, "unenhanced_sommerfeld_coefficient_mJ_per_K2_per_mol_of_atoms": 0.59, "density_g_per_cm3": 7.18, "volume_Å3_per_atom": 23.31, "magnetic_order": "none", "dimensions_of_bonding": 3, "is_polar": false, "nearest_neighbours_Å": {"La–Ru": 2.45, "Mg–Ru": 2.75}, "neighbours": {"La": "6 Ru (1 at 2.45 and 5 at 3.06 to 3.58 Å), 4 Mg at 3.31 to 3.63 Å and 4 La (1 at 3.57, 2 at 3.62 and 1 at 3.82 Å)", "Mg": "4 Ru (2 at 2.75 and 2 at 2.77 Å) and 8 La at 3.31 to 3.63 Å [distorted icosahedron]", "Ru": "6 La (1 at 2.45 and 5 at 3.06 to 3.58 Å), 1 Ru at 2.71 Å and 2 Mg at 2.75 and 2.77 Å [1 more Ru at 3.50 Å]"}, "lowest_mixture_of_other_formulas": [{"formula": "LaMgRu", "space_group": "Cmce", "share_of_atoms": 0.6, "formation_energy_eV_per_atom": -0.239, "structure_is_from": "OQMD"}, {"formula": "LaRu", "space_group": "P6_3/mmc", "share_of_atoms": 0.4, "formation_energy_eV_per_atom": -0.244, "structure_is_from": "OQMD"}], "energy_above_that_mixture_meV_per_atom": 27}, "structure": {"cell": {"a": 10.898, "b": 5.352, "c": 8.379, "beta": 107.48}, "sites": [["La", "8f", 0.1517, 0.108, 0.1317], ["Mg", "4e", 0, 0.5747, 0.25], ["Ru", "8f", 0.1408, 0.3236, 0.5321]], "relaxed_in": "r²SCAN", "before_relaxation": {"source": "a calculated one from the Alexandria database", "space_group": "C2/c", "cell": {"a": 10.715, "b": 5.47, "c": 8.364, "beta": 108.15}, "sites": [["La", "8f", 0.1498, 0.1307, 0.1382], ["Mg", "4e", 0, 0.5973, 0.25], ["Ru", "8f", 0.1427, 0.3323, 0.5305]]}}, "notes_on_the_results": {"notes": ["DFT reaches this structure both by itself and after a learned potential has taken the relaxation's first steps. No distortion of lower symmetry was looked for, except any that an order of spins or orbitals brings, so the crystal may be unstable against one.", "No lower state came from starting with parallel spins.", "It has no gap, as the valence and conduction bands overlap, by at least 0.37 eV."]}, "run_times": {"relaxation_and_ground_state": ["The learned potential PET-MAD, first guess at the structure, which DFT may not use (10 atoms): 13 s on 4 vCPUs (AMD EPYC).", "r²SCAN single point, 3 runs (10 atoms): from 12 s to 18 s (both of those: 48 k-points, spin-polarised) on 4 vCPUs (AMD EPYC), summing to 47 s.", "r²SCAN single point, 3 runs (10 atoms): from 12 s (160 k-points, spin-polarised, light settings) to 15 s (405 k-points) on 16 vCPUs (AMD EPYC), summing to 39 s.", "r²SCAN relaxation, 2 runs (10 atoms): 12 s (72 k-points, 8 steps) and 21 s (192 k-points, 9 steps) on 16 vCPUs (AMD EPYC).", "r²SCAN single point with band energies, 2 runs (10 atoms, 200 k-points): 12 s (bands at 26 k-points) and 29 s (bands at 297 k-points) on 16 vCPUs (AMD EPYC).", "r²SCAN single point with band energies (10 atoms, 200 k-points, bands at 15 k-points): 27 s on 4 vCPUs (AMD EPYC).", "Together these used 36 vCPU-minutes."]}}